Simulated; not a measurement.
{"formula": "Rb2Ag2NpSe4", "space_group": "C2/m", "property": "magnetic ground state among collinear orders", "method": {"name": "r²SCAN+rVV10", "program": "dft", "known_error": "On compounds of Ce, Yb and the actinides in our tests, it told rightly whether a magnet has a net moment or is an antiferromagnet in 29 of 41, and gave moments to 30 of 43 that have no magnetic order."}, "notes": ["The moments are spins alone, and a site's is that within a sphere whose radius is about 0.4 of its atom's shortest bond.", "A label such as Se1 counts that element's sites, in the structure's order.", "The values with spin–orbit coupling rest on a further run, with no atom moved and the spins started along c. All the others leave it out. A small change in an actinide's spin doesn't show that the coupling matters little.", "A partly filled 5f shell has several states in r²SCAN, and a calculation can end in one that is up to 0.1 eV per atom above the lowest, with another gap and another ranking of the magnetic orders.", "The moments on neptunium are the spins alone, without the orbital moment, which opposes the spin and is usually as large or larger. The real moments on neptunium, and their order, may be quite different, or they may vanish.", "The fillings of the 5f orbitals in these states weren't compared, so some of the difference between them may not be a coupling of the spins.", "r²SCAN puts the filled 5f levels of neptunium too high and the empty ones too low, so the real gap may be much wider than r²SCAN's."], "caution": "Some of these results are doubtful; see the notes after them.", "structure": {"cell": {"a": 15.424, "b": 4.244, "c": 8.103, "beta": 109.83}, "sites": [["Rb", "4i", 0.1344, 0, 0.5702], ["Ag", "4i", 0.3176, 0, 0.0171], ["Np", "2a", 0, 0, 0], ["Se", "4i", 0.1919, 0, 0.192], ["Se", "4i", 0.4888, 0, 0.2341]], "relaxed_in": "r²SCAN+rVV10", "starting_structure": "a calculated one from the Alexandria database"}, "values": {"magnetic_order": "antiferromagnetic", "kind_of_order_is_decided_in_this_method": true, "net_moment_μB_per_formula_unit": 0.0, "site_moments_μB": {"Np": [3.11, -3.11], "Se1": [0.05, -0.05]}, "with_spin_orbit": {"sizes_of_spin_moments_μB": {"Np": 2.93}}, "without_it_on_the_same_k_points": {"sizes_of_spin_moments_μB": {"Np": 3.11}}, "list_of_orders": [{"order": "the ground state's order (spins opposed in all of the Np–Np pairs at 4.24 Å, half at 7.96 Å and all at 8.12 Å)", "energy_meV_per_magnetic_atom": -87}, {"order": "spins opposed in all of the Np–Np pairs at 4.24 Å, half at 7.96 Å and none at 8.12 Å", "energy_meV_per_magnetic_atom": -87}, {"order": "parallel spins", "energy_meV_per_magnetic_atom": 0}, {"order": "spins opposed in none of the Np–Np pairs at 4.24 Å, all at 7.96 Å and none at 8.12 Å", "energy_meV_per_magnetic_atom": 0.0}]}, "ground_state": {"method": "r²SCAN+rVV10", "program": "dft", "energy_above_hull_meV_per_atom": 0}, "notes_on_the_results": {"notes": ["By their coarse meshes of k-points, the list's energies can be several meV off.", "Spins are opposed in all of the Np–Np pairs at 4.24 Å. The spins form alternating (1 1 −1) layers, 3.7 Å apart.", "This is the lowest state found from six collinear starts. The list's distances and energies, per Np, are from rougher runs with fewer k-points, on the structure relaxed from parallel spins. With the two compared states relaxed and with the full k-points, this state lies 91 meV per Np below parallel spins. The list leaves out further states, from +0.3 up."]}}